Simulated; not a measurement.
{"formula": "TlTaO4", "space_group": "P2/c", "property": "spin–orbit splittings at the band edges", "method": {"name": "r²SCAN with spin–orbit coupling", "program": "dft", "known_error": "In our tests on 11 semiconductors with no atom heavier than tellurium, r²SCAN's split-off energies were typically 5% under the measured ones (in Carrier and Wei, arXiv:cond-mat/0403409), while its gaps are usually too narrow, and its spin splittings have had only one test against measurement (Sakano et al., arXiv:1205.3005)."}, "notes": ["The bands, and so the gap, were made self-consistent with spin–orbit coupling, with no atom moved.", "The crystal has an inversion, which with time reversal keeps every level twofold, so no band's spins are split.", "Coordinates of k are in the reciprocal axes of the conventional cell.", "The remaining notes are on the crystal's structure and ground state.", "The gap in r²SCAN is typically 20 to 30% too narrow, by our tests."], "structure": {"cell": {"a": 4.98, "b": 5.916, "c": 5.234, "beta": 92.26}, "sites": [["Tl", "2e", 0, 0.1882, 0.25], ["Ta", "2f", 0.5, 0.6716, 0.25], ["O", "4g", 0.2465, 0.1234, 0.6051], ["O", "4g", 0.2922, 0.4034, 0.0554]], "relaxed_in": "r²SCAN", "starting_structure": "a calculated one, made by putting other elements into a structure from the Materials Project or the Crystallography Open Database and relaxing it with the learned potential PET-OMat"}, "values": {"r²SCAN_gap_without_the_coupling_eV": 2.71, "r²SCAN_gap_with_the_coupling_eV": 2.7, "valence_top_at": "near k = (0.21, 0.5, 0.37)", "conduction_bottom_at": "Γ", "valence_spin_splitting_meV": 0, "valence_spin_splitting_coefficient_α_eV_Å": 0, "conduction_spin_splitting_meV": 0, "conduction_spin_splitting_coefficient_α_eV_Å": 0}, "ground_state": {"method": "r²SCAN", "program": "dft", "energy_above_hull_meV_per_atom": 0, "magnetic_order": "none"}, "notes_on_the_results": {"notes": ["Without the coupling, neither edge is a threefold level that lies clear of the other bands, so no split-off energy is given."]}, "run_times": {"this_property": ["r²SCAN+SOC single point with band energies (12 atoms, 60 k-points, with a search for the band edges over many further k-points): 16 s on 16 vCPUs (Intel Xeon)."]}}